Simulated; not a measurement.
{"formula": "CdZnS2", "space_group": "P-4m2", "property": "point defect", "of": {"defect": "Li on Cd's site"}, "method": {"name": "HSE06 supercell at one k-point, with the atoms held where r²SCAN left them after a search in PBEsol, and corrected for its size", "program": "VASP 6.6.1, with our DFT code for the band gap and the permittivities, and pydefect 0.10.1 for the correction", "known_error": "Only two deep acceptors' levels were checked, which were 0.06 and 0.13 eV deeper than measured; it binds localised holes less deeply than our study in r²SCAN, by up to 2 eV in the widest gaps."}, "notes": ["Charges from +1 to −1 were calculated, in a supercell of 48 atoms whose images lie 10.5 Å apart. There, at one k-point, VASP relaxed eight defect structures with PBEsol, and then, with r²SCAN, the best at each charge that the defect held. A relaxation stops, often at its first step in the second functional, once it is predicted to gain under 4 meV more in the first or 8 meV in the second, and that gain is counted. One that runs out of steps may have up to 50 meV left. The size correction (after Kumagai and Oba) uses a static permittivity of 8.8 to 9.1 by axis.", "This Li has no valence electron left to give once the defect's charge is −1, so at +1 the further holes are on the host's atoms, some of which may have formed a new bond. Only the nearest neighbours are listed, so longer bonds may be left out.", "The remaining notes are on the crystal's structure and ground state.", "The gap in r²SCAN is typically 20 to 30% too narrow, by our tests."], "caution": "Some of these results are doubtful; see the notes after them.", "values": {"host_band_gap_eV": 2.54, "stable_charges": [1, -1], "further_charges_may_be_stable": true, "transition_levels": [{"charges": "+1/-1", "above_valence_band_eV": 0.33, "below_conduction_band_eV": 2.21}]}, "structure": {"cell": {"a": 3.953, "c": 5.709}, "sites": [["Cd", "1a", 0, 0, 0], ["Zn", "1c", 0.5, 0.5, 0.5], ["S", "2g", 0, 0.5, 0.276]], "relaxed_in": "r²SCAN", "starting_structure": "a calculated one from the Materials Project"}, "ground_state": {"method": "r²SCAN", "program": "our DFT code", "energy_above_hull_meV_per_atom": 20, "magnetic_order": "none"}, "notes_on_the_results": {"notes": ["VASP then ran HSE06 on three of the defect's structures and on the perfect cell, with the atoms held. Those are the states that were stable in r²SCAN or might become so, and the hybrid hasn't tested any other charge. The valence-band top is the perfect cell's highest level, moved by r²SCAN's step from its k-point to the true top, and the gap of 2.5 eV is HSE06's by our DFT code.", "As the Fermi level rises through the gap, the defect's charge goes from +1 to −1. (+1/−1) lies 0.33 eV above the valence-band top and 2.21 eV below the conduction-band bottom. It takes more than one electron at once (negative U), and there the charge 0 lies 0.21 eV higher by a hydrogen-like estimate.", "Counting from the valence-band top, the study from r²SCAN's energies, in the same gap, has (+1/0) unsettled at 0.10 eV; (0/−1) at 0.31 eV.", "At a charge of −1, it has 4 S at 2.42 to 2.45 Å, where Cd had 4 S at 2.53 Å. At a charge of +1, it has 4 S at 2.30 to 2.44 Å, where Cd had 4 S at 2.53 Å, and lies 0.4 Å off the site, and 2 S atoms have moved 0.9 Å off their sites.", "The study in r²SCAN traps a hole 0.31 eV from the valence-band top, at a charge of 0. Methods can differ by half an eV or more on such a carrier, even on one structure.", "A charge of 0 came out stable in r²SCAN, and here its energy is only an estimate, so the level that skips it may be false.", "HSE06 often makes so wide a gap too narrow, by a few tenths of an eV or, in the widest, by over 2 eV, so levels may lie further from one edge or both than is given, and one just inside the true gap may be missed.", "The remaining notes are on the crystal's structure and ground state.", "Another structure of this formula, one built by analogy in space group I-42d, lies 12 meV per atom below the crystal."]}, "run_times": {"this_property": ["Our DFT code, r²SCAN single point (4 atoms, 96 k-points): 2 s on 4 vCPUs (Intel Xeon).", "Our DFT code, HSE06 single point (4 atoms, 108 k-points): 6 s on 16 vCPUs (Intel Xeon).", "Our DFT code, r²SCAN single point with band energies (4 atoms, 216 k-points, bands at 4 k-points): 4 s on 4 vCPUs (Intel Xeon).", "Our DFT code, r²SCAN DFPT Γ-point phonons, permittivity and Born charges with their ground state (4 atoms, 150 k-points, 600-point k-mesh for the field's response in a reduced basis): 1.7 min on 4 vCPUs (Intel Xeon).", "pydefect, finite-size charge corrections, 15 runs: 2 to 3 s each on 4 vCPUs, summing to 39 s.", "Its runs, timed or not, include those on the perfect crystal, and the semilocal search for the defect's structures."]}}